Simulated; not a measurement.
{"formula": "SrMg2MoN4", "space_group": "Pmn2_1", "property": "lattice thermal conductivity", "of": {"temperature_K": 300}, "method": {"name": "the phonons' Boltzmann equation with three-phonon, four-phonon and isotope scattering, and wave-like tunnelling between branches, on forces from r²SCAN", "program": "The DFT code, phono3py 4.13 and FourPhonon 1.3, with our own scripts for the force constants", "known_error": "In our test of r²SCAN near 300 K on 44 crystals that are bonded in three dimensions, it lay typically 13% above single crystals' measured values and 50% above polycrystals', and one in ten was off by a factor of 2."}, "notes": ["The crystal is taken as perfectly ordered, and any mixing of its elements on one kind of site, as in a solid solution, would usually lower the conductivity, and greatly if their masses differ widely.", "The conductivity is a mean over directions, for the perfect lattice as it is at 0 K, whether or not that survives to this temperature.", "The force constants were fitted to the forces in 86 randomly displaced supercells, with Born charges found by perturbation theory with r²SCAN.", "The strongest bonds set the cubic forces' share, which says little of a loosely held atom.", "The carriers' medians are weighted by the heat that each mode carries, and that of the free path needn't be the product of the other two. These medians follow whichever modes still carry the heat, so more scattering can raise them.", "Branches are counted from the lowest at each wavevector.", "The phonons' mesh has 441 wavevectors, and a listed mode's share of the heat is that of all its equivalent wavevectors together. The modes nearest Γ also stand for the longer waves that the mesh misses, so their shares, and those of the lowest frequencies, depend on the mesh.", "Tunnelling between branches is in the conductivity, and is left out of the shares of the heat and of the medians.", "An element's sites are numbered in the order in which the structure lists them.", "Wavevectors q are in the reciprocal axes of the conventional cell.", "The remaining notes are on the crystal's structure and ground state.", "The gap in r²SCAN is typically 20 to 30% too narrow, by our tests."], "structure": {"cell": {"a": 7.458, "b": 5.736, "c": 5.467}, "sites": [["Sr", "2a", 0, 0.1821, 0], ["Mg", "4b", 0.2467, 0.3286, 0.4843], ["Mo", "2a", 0, 0.8035, 0.4766], ["N", "2a", 0, 0.1313, 0.5218], ["N", "2a", 0, 0.7565, 0.1394], ["N", "4b", 0.2009, 0.6647, 0.6103]], "relaxed_in": "r²SCAN", "starting_structure": "a calculated one from the Alexandria database"}, "values": {"conductivity_W_per_m_K": 8.5, "conductivity_by_axis_W_per_m_K": {"a": 12, "b": 5.9, "c": 8.1}, "isotopically_pure_conductivity_W_per_m_K": 8.6, "conductivity_in_100_nm_grains_W_per_m_K": 4.4, "conductivity_by_axis_within_one_100_nm_grain_W_per_m_K": {"a": 5.7, "b": 3.1, "c": 4.5}, "frequency_below_which_heat_is_carried_in_100_nm_grains_cm-1": {"50%": 76, "90%": 249}, "percent_of_heat_by_the_lowest_three_branches_in_100_nm_grains": 62, "lattice_thermal_diffusivity_mm2_per_s": 4.0, "isochoric_heat_capacity_MJ_per_m3_K": 2.11, "heat_carriers": {"median_free_path_nm": 98, "median_speed_km_per_s": 3.4, "median_lifetime_ps": 25, "percent_of_heat_capacity_that_carries_half_the_heat": 0.51}, "frequency_below_which_heat_is_carried_cm-1": {"50%": 52, "90%": 190}, "percent_of_heat_by_frequency_cm-1": {"0 to 50": 48, "50 to 100": 33, "100 to 150": 5, "150 to 200": 4, "200 to 250": 4, "250 to 300": 2, "over 300": 3}, "percent_of_heat_by_branch": {"1": 23, "2": 34, "3": 22, "4": 2, "5": 3, "6": 1, "7 to 48": 15}, "modes_that_carry_the_most_heat": [{"branch": 2, "at": "q = (1/7, 0, 0)", "equivalent_wavevectors": 2, "frequency_cm-1": 26, "speed_km_per_s": 4.1, "lifetime_ps": 230, "percent_of_heat": 5.9}, {"branch": 3, "at": "q = (1/7, 0, 0)", "equivalent_wavevectors": 2, "frequency_cm-1": 42, "speed_km_per_s": 6.4, "lifetime_ps": 66, "percent_of_heat": 4.1}, {"branch": 2, "at": "q = (0, 0, 1/9)", "equivalent_wavevectors": 2, "frequency_cm-1": 26, "speed_km_per_s": 3.7, "lifetime_ps": 170, "percent_of_heat": 3.9}, {"branch": 1, "at": "q = (1/7, 0, 0)", "equivalent_wavevectors": 2, "frequency_cm-1": 24, "speed_km_per_s": 3.8, "lifetime_ps": 140, "percent_of_heat": 3.1}, {"branch": 3, "at": "q = (1/7, 0, 1/9)", "equivalent_wavevectors": 4, "frequency_cm-1": 64, "speed_km_per_s": 6.6, "lifetime_ps": 25, "percent_of_heat": 3.1}, {"branch": 2, "at": "q = (1/7, 1/7, 0)", "equivalent_wavevectors": 4, "frequency_cm-1": 37, "speed_km_per_s": 3.4, "lifetime_ps": 76, "percent_of_heat": 2.9}, {"branch": 3, "at": "q = (1/7, 1/7, 1/9)", "equivalent_wavevectors": 8, "frequency_cm-1": 79, "speed_km_per_s": 5.8, "lifetime_ps": 16, "percent_of_heat": 2.9}, {"branch": 2, "at": "q = (0, 1/7, 0)", "equivalent_wavevectors": 2, "frequency_cm-1": 33, "speed_km_per_s": 3.7, "lifetime_ps": 92, "percent_of_heat": 2.8}], "heat_capacity_weighted_anharmonic_linewidth_percent_of_frequency": 1.3, "cubic_forces_at_classical_thermal_displacements_percent_of_harmonic": 15, "four_phonon_percent_of_heat_carrying_phonons_scattering": 3, "tunnelling_percent_of_conductivity": 3}, "ground_state": {"method": "r²SCAN", "program": "dft", "energy_above_hull_meV_per_atom": 25, "magnetic_order": "none"}, "notes_on_the_results": {"notes": ["The conductivity would be 3% higher without four-phonon scattering, and unchanged in the relaxation-time approximation.", "Our own correction for the longest sound waves, which phono3py's mesh samples poorly, gives 18% of the conductivity.", "The grains' walls are taken to scatter every phonon. The conductivity in grains includes 0.24 W/(m K) of tunnelling, which was calculated again with the walls' scattering added to the modes' widths. The values by axis within one grain include tunnelling.", "By the fitted force constants, the lowest optical mode at Γ is 101 cm⁻¹, moving the atoms mostly along a, with 68% of its kinetic energy on Sr, 17% on N (17% on N3) and 14% on Mo; and the lowest mode of the waves that double the cell, at q = (1/2, 1/2, 0), is 59 cm⁻¹, moving the atoms mostly along b, with 61% of its kinetic energy on Sr, 18% on Mo and 15% on N. A mode can be low because its atoms are heavy, so these shares needn't show which atom is held most loosely.", "A separate calculation of its harmonic spectrum, by frozen waves, found no imaginary mode at its own wavevectors."]}, "run_times": {"this_property": ["Drawing of randomly displaced supercells: 2 s on 4 vCPUs (Intel Xeon).", "r²SCAN single point, 60 runs: from 8 s (80 atoms, 4 k-points) to 18 s (80 atoms, 2×2×2 k-mesh) on 16 vCPUs, summing to 12 min.", "r²SCAN single point, 30 runs: from 13 s (48 atoms, 6 k-points) to 32 s (48 atoms, 2×2×2 k-mesh) on 4 vCPUs (AMD EPYC), summing to 11 min.", "r²SCAN DFPT permittivity and Born charges with their ground state (16 atoms, 36 k-points, further k-points of its own for the field's response): 12 s on 16 vCPUs (AMD EPYC).", "phono3py and FourPhonon, phonon Boltzmann transport with three-phonon scattering and randomly sampled four-phonon processes, after a fit of force constants to given forces (16 atoms, 441 three-phonon q-points): 3.5 min on 16 vCPUs (AMD EPYC).", "Together these used 4.9 vCPU-hours."]}}